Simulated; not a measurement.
{"formula": "Ti4Ir5Al", "space_group": "P4/mmm", "property": "optical response and colour of a metal", "method": {"name": "r²SCAN", "program": "dft", "known_error": "In our tests on 21 metals, its reflectance near 633 nm missed the measured one by 4 percentage points in the median, but by 19 to 28 in copper, TiN and AuAl₂, and in an earlier test by 38 in VN."}, "notes": ["The spectrum is that of independent particles, without local fields or spin–orbit coupling. The free electrons' damping isn't calculated, but taken as 0.1 eV. The transitions between bands are smeared by 0.1 eV, and their lifetimes, which would smooth peaks and dips, are left out.", "A reflectance is a flat surface's at normal incidence, and the colour is that of its mirror reflection in daylight. They and ε are means over polarisations. The film is free-standing and has that mean ε, and the sunlight is AM1.5G. The sphere is far smaller than the wavelength, and a value for a range is a mean over photon energy. The dip is the lowest clear local minimum from 390 to 750 nm, and its place is only rough.", "The lowest plasmon is taken as the first energy at which ε₁ rises through zero with an ε₂ under 2, or under 5 if that zero is sharp. The strongest peak of energy loss can lie far higher. Over 8 eV ε₁ often grazes zero, so the plasmon can be many eV wide, and another zero could have counted. Its energy hasn't been tested against measurement."], "structure": {"cell": {"a": 3.167, "c": 14.658}, "sites": [["Ti", "2g", 0, 0, 0.0999], ["Ti", "2g", 0, 0, 0.3028], ["Ir", "1c", 0.5, 0.5, 0], ["Ir", "2h", 0.5, 0.5, 0.2007], ["Ir", "2h", 0.5, 0.5, 0.4019], ["Al", "1b", 0, 0, 0.5]], "relaxed_in": "r²SCAN", "starting_structure": "a calculated one from the Alexandria database"}, "values": {"unscreened_plasma_energy_of_free_electrons_eV": 4.96, "least_unscreened_plasma_energy_over_polarisations_eV": 1.55, "polarisation_of_plasmon_and_onset": "across c", "lowest_plasmon_eV": 16.54, "interband_onset_eV": null, "reflectance_percent": {"450 nm": 51, "550 nm": 45, "633 nm": 41, "650 nm": 40}, "permittivity_at_633_nm": {"ε1": 12, "ε2": 15}, "dip_in_reflectance": {"wavelength_nm": 670, "reflectance_percent": 40}, "interband_ε2": {"0.5 eV": 69, "0.75 eV": 35, "1 eV": 27, "1.25 eV": 14, "1.5 eV": 11, "2 eV": 16, "3 eV": 22, "5 eV": 14}, "colour_CIELAB": {"L*": 73, "a*": -1, "b*": -6, "C*": 6}, "sunlight_absorbed_by_an_opaque_piece_percent": 43, "daylight_through_a_10_nm_film_percent": 23, "width_of_hyperbolic_range_eV": 0.12, "absorption_of_a_small_sphere_in_water_um2_per_um3": {"400 to 700 nm": 8.8, "700 to 1350 nm": 7.3}, "mean_interband_ε2_from_800_to_2500_nm": 28}, "ground_state": {"method": "r²SCAN", "program": "dft", "energy_above_hull_meV_per_atom": 110, "magnetic_order": "none"}, "notes_on_the_results": {"notes": ["The free electrons' plasma energy is 4.96 eV (6.0 across c and 1.6 along c). The plasmon is given for light polarised across c, where the crystal conducts best. That polarisation's ε₁ first rises through zero at 1.74 eV, but with an ε₂ of 8.2 that is too damped to count as a plasmon. The lowest zero that is sharp, or has little loss, is the plasmon at 16.54 eV.", "Up to 8 eV, the mean ε₂ of the transitions between bands has a local peak of 25 at 3.2 eV. For light polarised across c, the ε₂ of the transitions between bands is already over 1 at 0.3 eV, the lowest energy that is looked at, so no onset is given. A clear window, in which it stays under 1 just above the plasmon, is looked for only where the plasmon lies under 5 eV.", "At 633 nm, by axis, ε is 6.6 + 9.1i across c and 23 + 28i along c. Depending on the polarisation, it reflects 34% across c and 55% along c, a contrast of 20 points by the unrounded values.", "Between 0.5 and 5 eV, a small sphere of it in water absorbs with its most prominent peak at 1.68 eV, where its cross-section for each volume is 14 μm² per μm³ and ε is −1.9 + 8.6i for the polarisation that absorbs most. By 5 eV that cross-section has risen further, to 36. The sphere's plasmon needs ε₁ near −3.5 and a small ε₂.", "From 1.31 eV to 1.43 eV the crystal is hyperbolic: ε₁ is negative for one polarisation and positive for another, and in both larger in size than ε₂. The loss matters least at 1.37 eV, where ε is −14 + 11i across c and 16 + 13i along c. Its lower end is set by the positive ε₁, and just beyond it ε is 12 + 13i along c. Its upper end is set by the negative ε₁, and just beyond it ε is −10 + 10i across c."]}, "run_times": {"this_property": ["r²SCAN single point with independent-particle optics (10 atoms, 392 k-points, 164 bands, k·p interpolation between the k-points): 1.9 min on 4 vCPUs (AMD EPYC)."]}}